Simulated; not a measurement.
{"material": "amorphous Hf₅₉Ta₂₈Al₁₃ oxide", "family": "amorphous high-κ oxides", "design": {"base": "Hf", "second": "Ta", "second_percent": 28, "third": "Al", "third_percent": 13, "fourth": null, "fourth_percent": 0, "nitrogen": 0}, "nominal_atomic_percent": {"Al": 4.23, "Hf": 19.19, "O": 67.48, "Ta": 9.11}, "method": "One cell of this glass, which learned potentials quenched from the melt and DFT then relaxed. One cell's values scatter about the glass's. Springs kept the hot anions from pairing. So fast a quench leaves more disorder than a real glass has, and the composition may really crystallise or unmix. VASP then calculated the cells in r²SCAN+rVV10 at one k-point, without spin. A cell counts as relaxed if no force is over 0.15 eV/Å. A learned potential proposes how the ions follow a strain or a field, and directions in which it slides are pinned. That can leave one cell's modulus a fifth too high. The moduli are Voigt's averages, an upper bound. Neighbours are counted within 1.32 times the cation's usual distance to its three nearest anions, and their means are over the cations. The mean bond length averages each kind of bond's median. The formation energy is from the elements' crystals and molecules, whose runs had their own cutoff and k-meshes, with no correction. The electrons' responses are plain r²SCAN's. The spectrum is of independent electrons on a finer mesh, with the empty bands raised by HSE06's shift. Tauc's line is fitted where α is 30,000 to 200,000 per cm, and no gap is given where it ends well below the cells' lowest transitions. The index is at 633 nm, from ε∞ in a finite field, with that spectrum's dispersion.", "check_against_measurements": {"summary": "Against measurements on dense films and bulk glasses of oxides and oxynitrides, this method's mean error, and its root-mean-square error in a change, were: density 1% low and 5% (45 cases); Young's modulus 18% low and 21% (29 cases); index 1% high and 3% (34 cases); dielectric constant κ 3% low and 37% (76 cases); Tauc gap 13% low and 23% (31 cases, and 1 with no value). Over amorphous materials of all sorts, they were 1% high and 2% for 50 bond lengths, and 1% high and 13% for 53 coordination numbers. No formation energy or thermal conductivity was compared.", "properties": {"density": {"bar": "met", "least_change_taken_as_resolved": "12%"}, "Young's modulus": {"bar": "missed, with an error in a change of 21% (23% among films), against a bar of 11% and 64% for predicting no change", "least_change_taken_as_resolved": "26%"}, "refractive index": {"bar": "missed, with an error in a change of 4.1% among films, against a bar of 3.5% and 19% for predicting no change", "least_change_taken_as_resolved": "7%"}, "dielectric constant κ": {"bar": "missed, with an error in a change of 37% (45% among films), against a bar of 15% and 90% for predicting no change", "least_change_taken_as_resolved": "57%"}, "Tauc gap": {"bar": "missed, with an error in a change of 23%, against a bar of 9% and 39% for predicting no change", "least_change_taken_as_resolved": "26%"}, "mean bond length": {"bar": "missed, with an error in a change of 2.7% among films, against a bar of 2% and 22% for predicting no change", "least_change_taken_as_resolved": "4%"}, "mean coordination number": {"bar": "missed, with an error in a change of 13% (15% among films), against a bar of 10% and 69% for predicting no change", "least_change_taken_as_resolved": "17%"}}}, "atoms_in_the_cell": {"Al": 4, "Hf": 19, "O": 69, "Ta": 10}, "density_g_per_cm3": 8.477, "youngs_modulus_gpa": 156.441, "mean_coordination": 5.939, "mean_bond_length_angstrom": 2.04, "formation_energy_ev_per_atom": -3.459, "static_dielectric_constant": 17.791, "refractive_index": 2.078, "tauc_gap_ev": 4.929, "bulk_modulus_gpa": 123.902, "shear_modulus_gpa": 60.656, "electronic_dielectric_constant": 4.181, "hse06_gap_between_levels_at_gamma_ev": 4.601, "failures": [], "structure_from_the_learned_potential": {"cubic_cell_side_angstrom": 10.817, "positions_angstrom": {"Al": [[4.24, 10.167, 7.524], [5.784, 4.748, 1.466], [4.295, 2.504, 3.006], [9.113, 4.912, 1.989]], "Hf": [[5.733, 1.745, 8.665], [1.568, 1.282, 8.099], [5.065, 7.753, 10.105], [0.37, 3.548, 10.282], [1.617, 0.809, 3.662], [9.927, 5.905, 8.276], [3.247, 2.145, 0.372], [10.072, 9.122, 3.739], [4.762, 5.306, 4.49], [10.517, 7.102, 0.558], [2.182, 9.107, 1.341], [2.116, 7.99, 8.653], [9.27, 2.199, 7.933], [5.159, 10.448, 0.845], [7.113, 3.073, 5.474], [10.657, 9.53, 6.84], [7.024, 7.689, 2.346], [8.029, 3.015, 10.693], [7.895, 8.733, 9.652]], "O": [[9.925, 1.632, 10.31], [2.528, 7.104, 6.847], [8.789, 6.614, 1.577], [0.686, 10.376, 4.921], [5.391, 5.403, 7.728], [6.145, 9.735, 10.075], [9.301, 9.651, 0.114], [7.858, 1.402, 6.572], [0.166, 7.69, 7.813], [3.482, 6.498, 9.35], [6.213, 3.623, 9.661], [0.347, 2.994, 8.316], [7.675, 1.628, 9.122], [0.118, 5.538, 1.835], [3.99, 9.639, 5.899], [9.266, 4.523, 3.729], [5.375, 1.021, 2.47], [0.408, 5.593, 9.89], [3.903, 8.987, 8.78], [9.15, 9.869, 5.505], [7.659, 2.285, 3.769], [1.229, 8.391, 10.45], [2.715, 1.977, 2.294], [5.182, 5.717, 0.107], [2.878, 6.824, 4.208], [3.43, 4.436, 5.863], [6.838, 7.647, 0.347], [2.032, 4.009, 0.708], [6.872, 8.457, 6.162], [0.34, 2.34, 4.121], [1.115, 5.042, 4.127], [3.624, 3.3, 9.204], [9.203, 7.162, 9.738], [8.365, 6.248, 7.115], [7.98, 1.349, 1.156], [6.719, 10.717, 4.689], [3.107, 0.003, 0.701], [7.46, 4.283, 1.357], [0.255, 8.42, 2.098], [9.14, 3.439, 6.233], [3.691, 1.063, 7.693], [8.432, 8.117, 3.635], [0.25, 7.866, 5.165], [6.828, 9.785, 1.926], [4.959, 6.999, 5.571], [2.746, 9.582, 3.3], [5.879, 5.919, 2.804], [3.432, 1.5, 4.523], [5.372, 8.462, 3.426], [9.079, 4.025, 9.15], [6.652, 5.082, 5.473], [0.648, 0.218, 1.83], [1.66, 9.927, 7.821], [2.406, 6.892, 1.53], [4.195, 8.621, 0.876], [9.132, 10.767, 2.85], [3.482, 4.454, 3.101], [5.537, 2.721, 6.875], [4.811, 3.286, 1.4], [5.24, 3.189, 4.417], [0.237, 5.211, 6.459], [1.9, 2.353, 6.443], [10.51, 0.661, 7.514], [1.648, 1.794, 10.063], [5.949, 10.703, 7.615], [9.757, 3.615, 0.903], [6.489, 7.561, 8.571], [4.953, 1.261, 10.418], [8.689, 9.576, 7.946]], "Ta": [[3.924, 8.494, 4.464], [6.568, 6.68, 6.783], [1.411, 6.477, 5.548], [3.715, 2.603, 6.046], [4.647, 4.832, 9.296], [10.503, 3.89, 4.896], [7.473, 10.218, 6.399], [9.728, 0.405, 0.957], [7.203, 0.596, 3.02], [1.992, 5.264, 2.202]]}}, "structure_relaxed_by_dft": {"cubic_cell_side_angstrom": 10.79, "positions_angstrom": {"Al": [[4.234, 10.151, 7.496], [5.761, 4.747, 1.431], [4.269, 2.513, 3.006], [9.102, 4.896, 2.001]], "Hf": [[5.68, 1.754, 8.66], [1.561, 1.293, 8.083], [5.044, 7.726, 10.066], [0.37, 3.534, 10.279], [1.626, 0.79, 3.673], [9.911, 5.86, 8.252], [3.235, 2.121, 0.389], [10.037, 9.08, 3.726], [4.751, 5.284, 4.469], [10.511, 7.076, 0.544], [2.166, 9.084, 1.332], [2.11, 7.977, 8.609], [9.244, 2.186, 7.941], [5.151, 10.406, 0.855], [7.11, 3.071, 5.471], [10.64, 9.516, 6.811], [7.003, 7.671, 2.331], [7.997, 3.011, 10.678], [7.884, 8.701, 9.63]], "O": [[9.87, 1.635, 10.247], [2.592, 7.24, 6.727], [8.779, 6.599, 1.565], [0.687, 10.326, 4.938], [5.392, 5.384, 7.697], [6.13, 9.686, 10.06], [9.278, 9.622, 0.127], [7.859, 1.407, 6.561], [0.198, 7.642, 7.754], [3.445, 6.473, 9.271], [6.177, 3.63, 9.657], [0.354, 3.01, 8.305], [7.628, 1.65, 9.101], [0.123, 5.507, 1.837], [4.009, 9.661, 5.862], [9.241, 4.522, 3.747], [5.357, 1.025, 2.472], [0.424, 5.577, 9.872], [3.897, 8.975, 8.75], [9.125, 9.831, 5.485], [7.669, 2.29, 3.766], [1.224, 8.385, 10.405], [2.688, 1.956, 2.3], [5.132, 5.715, 0.09], [2.866, 6.755, 4.141], [3.408, 4.453, 5.872], [6.82, 7.605, 0.339], [2.042, 3.998, 0.719], [6.847, 8.453, 6.156], [0.314, 2.299, 4.117], [1.11, 4.998, 4.127], [3.625, 3.239, 9.136], [9.203, 7.145, 9.695], [8.373, 6.254, 7.08], [7.948, 1.341, 1.151], [6.691, 10.718, 4.694], [3.099, 0.006, 0.708], [7.444, 4.299, 1.355], [0.251, 8.391, 2.085], [9.107, 3.461, 6.257], [3.676, 1.067, 7.673], [8.403, 8.072, 3.642], [0.243, 7.805, 5.105], [6.826, 9.752, 1.923], [4.953, 6.983, 5.538], [2.712, 9.547, 3.298], [5.833, 5.903, 2.783], [3.43, 1.511, 4.512], [5.325, 8.454, 3.395], [9.065, 4.023, 9.155], [6.645, 5.073, 5.457], [0.648, 0.2, 1.838], [1.661, 9.92, 7.802], [2.371, 6.872, 1.495], [4.175, 8.59, 0.863], [9.104, 10.739, 2.84], [3.462, 4.377, 3.119], [5.531, 2.728, 6.861], [4.796, 3.283, 1.39], [5.235, 3.182, 4.418], [0.272, 5.183, 6.464], [1.877, 2.347, 6.41], [10.488, 0.672, 7.488], [1.628, 1.787, 10.053], [5.937, 10.694, 7.616], [9.735, 3.564, 0.944], [6.478, 7.54, 8.548], [4.954, 1.252, 10.424], [8.676, 9.573, 7.938]], "Ta": [[3.9, 8.458, 4.475], [6.564, 6.668, 6.757], [1.428, 6.452, 5.541], [3.709, 2.612, 6.037], [4.612, 4.811, 9.252], [10.479, 3.859, 4.907], [7.463, 10.212, 6.399], [9.71, 0.415, 0.955], [7.186, 0.61, 3.021], [1.99, 5.254, 2.228]]}}, "run_times": ["melt and quench on the learned potential PET-MAD-S 1.6 (with VASP's single points, to correct its pressure), 6 runs (96 to 102 atoms): 4,846 to 7,751 s each on 4 vCPUs (AMD EPYC, Intel Xeon).", "r²SCAN+rVV10 relaxation in VASP, 6 runs (96 to 102 atoms): 255 to 2,541 s each on 16 vCPUs (AMD EPYC, Intel Xeon).", "r²SCAN response to a field in VASP, 4 runs (96 to 102 atoms): 1,152 to 2,354 s each on 16 vCPUs (AMD EPYC, Intel Xeon).", "r²SCAN+rVV10 force constants in VASP, 4 runs (96 to 102 atoms): 695 to 922 s each on 16 vCPUs (AMD EPYC, Intel Xeon).", "r²SCAN+rVV10 elastic constants in VASP, 6 runs (96 to 102 atoms): 805 to 2,781 s each on 16 vCPUs (AMD EPYC, Intel Xeon).", "HSE06 levels in VASP, 4 runs (96 to 102 atoms): 169 to 204 s each on 16 vCPUs (AMD EPYC, Intel Xeon).", "r²SCAN optical spectrum in VASP, 4 runs (96 to 102 atoms): 571 to 942 s each on 16 vCPUs (AMD EPYC, Intel Xeon)."]}